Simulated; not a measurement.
{"formula": "Rb3N2F9", "space_group": "P321", "property": "refractive index and optical absorption", "method": {"name": "r²SCAN+rVV10 by independent particles, moved to HSE06's gap, without excitons, local fields, phonons or spin–orbit coupling", "program": "dft", "known_error": "In our tests on 54 crystals with direct gaps over 1.2 eV, it missed the refractive index measured below the gap by 3% on average, while Abbe numbers were about a quarter too high, and absorption near the edge was often only half the measured."}, "notes": ["The onsets rest on HSE06's gap, which is too narrow in such halides, and leave out excitons, which lower a real edge and so take back part of that error. In our tests on five, that gap lay from 1.5 eV under the measured edge of absorption to 0.3 above it.", "The remaining notes are on the crystal's structure and ground state.", "The gap of a halide in r²SCAN+rVV10 is typically 25 to 35% too narrow, by our tests."], "caution": "The crystal's structure or ground state is in some doubt; see the notes after the results.", "structure": {"cell": {"a": 7.041, "c": 6.678}, "sites": [["Rb", "1a", 0, 0, 0], ["Rb", "2d", "1/3", "2/3", 0.1987], ["N", "2d", "1/3", "2/3", 0.7484], ["F", "3e", 0.3683, 0, 0], ["F", "6g", 0.1693, 0.688, 0.6517]], "relaxed_in": "r²SCAN+rVV10", "starting_structure": "a calculated one, made by putting other elements into a structure from the Materials Project or the Crystallography Open Database and relaxing it with the learned potential PET-OMat"}, "values": {"refractive_index_at_long_wavelengths": 1.38, "electronic_permittivity": 1.91, "refractive_index_at_589_nm": 1.39, "refractive_index_at_589_nm_by_polarisation": {"across c": 1.41, "along c": 1.35}, "birefringence_at_long_wavelengths": 0.055, "birefringence_at_589_nm": 0.057, "abbe_number": 65, "onset_of_direct_absorption_at_1_per_μm_eV": 6.14, "onset_above_band_gap_eV": 0.12, "onset_of_direct_absorption_at_10_per_μm_eV": 6.38, "direct_absorption_at_589_nm_per_μm": 0, "efficiency_of_an_ideal_solar_cell_0.5_μm_thick_by_direct_absorption_percent": 0.0}, "ground_state": {"method": "r²SCAN+rVV10", "program": "dft", "energy_above_hull_meV_per_atom": 109, "magnetic_order": "none"}, "notes_on_the_results": {"notes": ["Every transition is moved up by 1.43 eV, which makes the least direct gap 6.03 eV, as in HSE06. That is also its band gap, to within 0.02 eV.", "The transition across r²SCAN+rVV10's least direct gap, at Γ, is weak: its Kane energy 2|p|²/m is 0.05 eV, as a mean over polarisations (0.00 across c and 0.15 along c). That is summed over the 3 transitions within about 0.03 eV of the lowest. No transition at that point up to 3.0 eV higher has a mean Kane energy of 1 eV.", "Some polarisation reaches 1 per μm at 6.06 eV, and at 6.15 eV all of them do, a spread of 0.08 eV. By axis, it is first reached at 6.15 eV across c and 6.06 eV along c.", "Up to 13 eV, the mean ε₂, smoothed by 0.1 eV, has 7 peaks, of which the lowest in energy and the most prominent are 0.76 at 6.6 eV, 1.5 at 9.2 eV, 1.3 at 9.7 eV and 1.8 at 11.3 eV.", "The remaining notes are on the crystal's structure and ground state.", "The crystal's strongest bonds, judged by their lengths, formed layers before its relaxation, and now form a three-dimensional network."]}, "run_times": {"this_property": ["HSE06 single point with band energies (14 atoms, 18 k-points, bands at 2 k-points): 16 s on 16 vCPUs (Intel Xeon).", "r²SCAN+rVV10 single point with independent-particle optics (14 atoms, 80 k-points, 106 bands, k·p interpolation between the k-points): 60 s on 4 vCPUs (Intel Xeon).", "r²SCAN+rVV10 single point with independent-particle optics (14 atoms, 80 k-points, 1 k-point for the optics, 33 empty bands): 35 s on 4 vCPUs (Intel Xeon).", "Together these used 11 vCPU-minutes."]}}